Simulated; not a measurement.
{"formula": "Sc4Pt2Au", "space_group": "R-3m", "property": "optical response and colour of a metal", "method": {"name": "r²SCAN", "program": "dft", "known_error": "In our tests on 21 metals, its reflectance near 633 nm missed the measured one by 4 percentage points in the median, but by 19 to 28 in copper, TiN and AuAl₂, and in an earlier test by 38 in VN."}, "notes": ["The spectrum is that of independent particles, without local fields or spin–orbit coupling. The free electrons' damping isn't calculated, but taken as 0.1 eV. The transitions between bands are smeared by 0.1 eV, and their lifetimes, which would smooth peaks and dips, are left out.", "A reflectance is a flat surface's at normal incidence, and the colour is that of its mirror reflection in daylight. They and ε are means over polarisations. The film is free-standing and has that mean ε, and the sunlight is AM1.5G. The sphere is far smaller than the wavelength, and a value for a range is a mean over photon energy. The dip is the lowest clear local minimum from 390 to 750 nm, and its place is only rough.", "The lowest plasmon is taken as the first energy at which ε₁ rises through zero with an ε₂ under 2, or under 5 if that zero is sharp. The strongest peak of energy loss can lie far higher. Over 8 eV ε₁ often grazes zero, so the plasmon can be many eV wide, and another zero could have counted. Its energy hasn't been tested against measurement."], "structure": {"cell": {"a": 4.64, "c": 22.506}, "sites": [["Sc", "6c", 0, 0, 0.1287], ["Sc", "6c", 0, 0, 0.3799], ["Pt", "6c", 0, 0, 0.2499], ["Au", "3a", 0, 0, 0]], "relaxed_in": "r²SCAN", "starting_structure": "a calculated one from the Alexandria database"}, "values": {"unscreened_plasma_energy_of_free_electrons_eV": 3.13, "least_unscreened_plasma_energy_over_polarisations_eV": 3.08, "polarisation_of_plasmon_and_onset": "none, as they are those of the mean ε", "lowest_plasmon_eV": 12.03, "interband_onset_eV": null, "reflectance_percent": {"450 nm": 25, "550 nm": 44, "633 nm": 57, "650 nm": 58}, "permittivity_at_633_nm": {"ε1": -5.6, "ε2": 10}, "dip_in_reflectance": {"wavelength_nm": 440, "reflectance_percent": 24}, "interband_ε2": {"0.5 eV": 74, "0.75 eV": 45, "1 eV": 39, "1.25 eV": 27, "1.5 eV": 19, "2 eV": 9.5, "3 eV": 5.4, "5 eV": 8.9}, "plasmonic_quality_−ε1/ε2_at_633_nm": 0.55, "colour_CIELAB": {"L*": 73, "a*": 3, "b*": 24, "C*": 24}, "sunlight_absorbed_by_an_opaque_piece_percent": 45, "daylight_through_a_10_nm_film_percent": 47, "width_of_hyperbolic_range_eV": 0.0, "absorption_of_a_small_sphere_in_water_um2_per_um3": {"400 to 700 nm": 26, "700 to 1350 nm": 6.1}, "mean_interband_ε2_from_800_to_2500_nm": 38}, "ground_state": {"method": "r²SCAN", "program": "dft", "energy_above_hull_meV_per_atom": 42, "magnetic_order": "none"}, "notes_on_the_results": {"notes": ["The free electrons' plasma energy is 3.13 eV (3.1 across c and 3.2 along c). The mean ε₁ first rises through zero at 2.54 eV, but with an ε₂ of 6.0 that is too damped to count as a plasmon. The lowest zero that is sharp, or has little loss, is the plasmon at 12.03 eV.", "Up to 8 eV, the mean ε₂ of the transitions between bands has a local peak of 12 at 5.8 eV. It is already over 1 at 0.3 eV, the lowest energy that is looked at, so no onset is given. A clear window, in which it stays under 1 just above the plasmon, is looked for only where the plasmon lies under 5 eV.", "Between 0.5 and 5 eV, a small sphere of it in water absorbs with its most prominent peak at 2.50 eV, where its cross-section for each volume is 34 μm² per μm³ and ε is −0.39 + 5.6i. By 5 eV that cross-section has risen further, to 43. The sphere's plasmon needs ε₁ near −3.5 and a small ε₂."]}, "run_times": {"this_property": ["r²SCAN single point with independent-particle optics (7 atoms, 500 k-points, 122 bands, k·p interpolation between the k-points): 64 s on 4 vCPUs (AMD EPYC)."]}}